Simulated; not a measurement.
{"formula": "CaV2TeO8", "space_group": "C2/m", "property": "orbital make-up of the electronic states", "method": {"name": "r²SCAN, with Löwdin's projections of the states", "program": "our DFT code", "known_error": "In our tests on 61 crystals, our DFT code and VASP agreed within 0.05 eV on a centre and 1 point on a share nine times in ten, but another choice of orbitals often changes a share by 10 to 60% of itself, and typically moves a centre by 0.1 eV, or by 0.3 for an early metal's d and 0.7 for a metal's p."}, "notes": ["Our DFT code projects the states on free atoms' orbitals, made orthogonal by Löwdin's method, and our own script averages over energy, so counts and shares are approximate.", "A shell's centre is the mean energy of the middle 80% of its filled states, over all its element's atoms, and its marks are the means around their 10% and 90% points. Its count includes its share of the bonds, so a formally empty shell has one too.", "What a shell has below the lowest energy that is counted, as in the 2s bands of N, O and F, is left out, so its count can be short.", "Energies are from the valence-band top, and states are counted down to −12 eV, or −17 for Te 5s. A shell may have gaps between its marks, so its centre is a mean and needn't be a level. Weight in a distant band can pull a mark far out, and the centre too.", "The shares of the highest filled and the lowest empty state are means over any states that are degenerate with them. Those within 0.3 eV can differ, since a flatter band nearby can outweigh that state.", "The rest of the states lies in shells that aren't named, such as most elements' outer s, or in no orbital, as between the atoms. Most metals' empty p shells aren't projected on, so their neighbours' counts and shares take in part of that weight.", "The empty d shell of Ca is projected on for the shares, and not for the counts.", "The d shell of Ca is wide enough to take in part of the neighbours' states, so its weight in the filled states can be too high.", "These states are calculated without spin–orbit coupling, which would split Te 5p.", "The remaining notes are on the crystal's structure and ground state.", "The gap in r²SCAN is typically 20 to 30% too narrow, by our tests."], "structure": {"cell": {"a": 8.64, "b": 5.789, "c": 7.102, "beta": 89.97}, "sites": [["Ca", "2a", 0, 0, 0], ["V", "4i", 0.3637, 0, 0.2629], ["Te", "2c", 0, 0, 0.5], ["O", "4i", 0.2424, 0, 0.4524], ["O", "4i", 0.265, 0, 0.0665], ["O", "8j", 0.024, 0.2449, 0.7286]], "relaxed_in": "r²SCAN", "starting_structure": "a calculated one from the Alexandria database"}, "values": {"filled_shells": {"V 3d": {"electrons_per_atom": 3.0, "centre_eV": -4.16, "lower_mark_eV": -5.8, "upper_mark_eV": -2.5}, "Te 5s": {"electrons_per_atom": 1.6, "centre_eV": -8.41, "lower_mark_eV": -11.1, "upper_mark_eV": -0.2}, "Te 5p": {"electrons_per_atom": 1.5, "centre_eV": -6.18, "lower_mark_eV": -6.5, "upper_mark_eV": -4.3}, "O 2p": {"electrons_per_atom": 4.9, "centre_eV": -3.39, "lower_mark_eV": -5.6, "upper_mark_eV": -1.9}}, "shares_within_0.3_eV_of_the_valence_band_top_percent": {"O 2p": 62, "Te 5s": 21, "V 3d": 10, "Ca 3d": 1, "the rest": 7}, "shares_within_0.3_eV_of_the_conduction_band_bottom_percent": {"V 3d": 61, "Te 5p": 18, "O 2p": 15, "Ca 3d": 1, "the rest": 5}, "shares_of_the_highest_filled_state_percent": {"O 2p": 65, "Te 5s": 21, "V 3d": 5, "the rest": 8}, "shares_of_the_lowest_empty_state_percent": {"V 3d": 64, "Te 5p": 19, "O 2p": 12, "the rest": 5}}, "ground_state": {"method": "r²SCAN", "program": "our DFT code", "energy_above_hull_meV_per_atom": 58, "magnetic_order": "none"}, "run_times": {"this_property": ["Our DFT code, r²SCAN single point with density of states, 2 runs (12 atoms, 100 k-points, 1,152-point k-mesh for the density of states): 20 s each on 16 vCPUs (AMD EPYC).", "Of these, the runs added for the analysis of the shells (methods run: r²SCAN) used 5.3 vCPU-minutes.", "Of these, the runs added for the analysis of the band edges (methods run: r²SCAN) used 5.3 vCPU-minutes.", "A calculation may also rest on runs that weren't added for it."]}}